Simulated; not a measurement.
{"formula": "PdPt12Sn3", "space_group": "P4/mmm", "property": "plasma frequency and Fermi velocity", "method": {"name": "r²SCAN", "program": "The DFT code and BoltzTraP2 26.3.1", "known_error": "In our tests on 28 metals, its plasma frequencies missed the measured ones by 13% in the median and were mostly too high, most of all in the magnets Fe and FeSn, at 1.7 and 2.6 times the measured."}, "notes": ["BoltzTraP2 interpolated the bands from 1309 irreducible k-points. The sums over the Fermi surface are at 300 K, without spin–orbit coupling. The plasma frequency is Drude's, unscreened. All electrons are taken to have one mean free path λ, which isn't calculated. Correlations that make electrons heavier are left out."], "values": {"plasma_frequency_eV": 3.11, "rms_fermi_velocity_1e5_m_per_s": 2.48, "resistivity_times_mean_free_path_1e-16_ohm_m2": 14.9, "lowest_plasma_frequency_eV": 1.86, "highest_plasma_frequency_eV": 3.58, "resistivity_times_mean_free_path_along_best_axis_1e-16_ohm_m2": 11.7, "resistivity_times_mean_free_path_along_worst_axis_1e-16_ohm_m2": 32.9}, "structure": {"cell": {"a": 3.997, "c": 16.041}, "sites": [["Pd", "1a", 0, 0, 0], ["Pt", "1c", 0.5, 0.5, 0], ["Pt", "1d", 0.5, 0.5, 0.5], ["Pt", "2h", 0.5, 0.5, 0.2494], ["Pt", "4i", 0, 0.5, 0.1222], ["Pt", "4i", 0, 0.5, 0.3735], ["Sn", "1b", 0, 0, 0.5], ["Sn", "2g", 0, 0, 0.243]], "relaxed_in": "r²SCAN", "starting_structure": "a calculated one from the Alexandria database"}, "ground_state": {"method": "r²SCAN", "program": "dft", "energy_above_hull_meV_per_atom": 28, "magnetic_order": "none"}, "notes_on_the_results": {"notes": ["The plasma frequency is 3.58 eV in the ab plane and 1.86 along c, with a root mean square of 3.11. On their own k-mesh, these sums have 0.97 states per eV and atom at the Fermi level.", "The resistivity times λ is 11.7 × 10⁻¹⁶ Ω m² in the ab plane and 32.9 along c, with a harmonic mean of 14.9."]}, "run_times": {"this_property": ["r²SCAN single point with band energies, 10 runs (16 atoms, 196 k-points): from 9 s (bands at 40 k-points) to 65 s (bands at 320 k-points) on 16 vCPUs, summing to 6.4 min.", "BoltzTraP2, band interpolation and Boltzmann transport, 5 runs (16 atoms, 12 bands): from 3 s (40 irreducible k-points) to 13 s (1,309 irreducible k-points) on 4 vCPUs (Intel Xeon), summing to 30 s.", "Together these used 1.7 vCPU-hours."]}}